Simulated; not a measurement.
{"formula": "Mg(IO3)2", "space_group": "P2_1", "property": "effective masses", "method": {"name": "r²SCAN without spin–orbit coupling or phonons, as the bare bands' conductivity masses, averaged over each edge's carriers at 300 K", "program": "The DFT code and BoltzTraP2 26.3.1", "known_error": "We have no test on bands as narrow as its holes', whose masses depend strongly on the functional, and whose real carriers often hop as small polarons, while in our tests the electrons' masses of 12 semiconductors were 8% off HSE06's."}, "notes": ["A carrier's mass is the harmonic mean over directions.", "The distance to the next band is the least at one k-point, among the states within 0.1 eV of the edge.", "Spin–orbit coupling on its heavy atoms can change the masses markedly.", "Coordinates of k are in the reciprocal axes of the conventional cell.", "The remaining notes are on the crystal's structure and ground state.", "The gap in r²SCAN is typically 20 to 30% too narrow, by our tests."], "caution": "Some of these results are doubtful; see the notes after them.", "values": {"electron_mass_mₑ": 1.7, "electron_masses_by_direction_mₑ": {"at 9° from c": 1.3, "along b": 1.4, "at 9° from the normal to the bc plane": 3.4}, "electron_density_of_states_mass_mₑ": 2.2, "effective_density_of_conduction_states_at_300_K_per_cm3": 8.1e+19, "conduction_bottom_at": "zone-boundary point k = (0.5, 0, 0)", "distance_to_the_next_conduction_band_eV": 0.23, "hole_mass_mₑ": 5.7, "hole_masses_by_direction_mₑ": {"at 7° from [101]": 4.7, "along b": 5.2, "at 23° from [10−1]": 8.2}, "hole_density_of_states_mass_mₑ": 7.8, "effective_density_of_valence_states_at_300_K_per_cm3": 5.5e+20, "valence_top_at": "near k = (0.23, 0, 0.42)", "distance_to_the_next_valence_band_eV": 0.0}, "structure": {"cell": {"a": 5.506, "b": 5.161, "c": 9.457, "beta": 90.33}, "sites": [["Mg", "2a", 0.2325, 0, 0.2455], ["I", "2a", 0.2622, 0.5734, 0.5669], ["I", "2a", 0.2697, 0.0924, 0.8994], ["O", "2a", 0.0127, 0.2331, 0.3731], ["O", "2a", 0.089, 0.2875, 0.7786], ["O", "2a", 0.1567, 0.2143, 0.0662], ["O", "2a", 0.3322, 0.7843, 0.4195], ["O", "2a", 0.4494, 0.7764, 0.1073], ["O", "2a", 0.4712, 0.7216, 0.6925]], "relaxed_in": "r²SCAN", "starting_structure": "a calculated one from the Materials Project"}, "ground_state": {"method": "r²SCAN", "program": "dft", "energy_above_hull_meV_per_atom": 0, "magnetic_order": "none"}, "notes_on_the_results": {"notes": ["HSE06 puts the valence top at zone-boundary point k = (0, 0, 0.5), so the holes' masses may differ from these.", "The remaining notes are on the crystal's structure and ground state.", "Only estimates put some other structures of this formula higher, so one may still be lower. They rest on stored DFT results in the DFT code's r²SCAN+rVV10, shifted by a fit to the scale of the DFT code's r²SCAN. Only the shift depends on structures that a learned potential relaxed."]}, "run_times": {"this_property": ["r²SCAN single point with band energies, 5 runs (18 atoms, 36 k-points): from 13 s (bands at 65 k-points) to 33 s (bands at 320 k-points) on 16 vCPUs (AMD EPYC), summing to 2.2 min.", "r²SCAN single point with band energies (18 atoms, 36 k-points, bands at 2 k-points): 22 s on 4 vCPUs (AMD EPYC).", "BoltzTraP2, band interpolation and Boltzmann transport (18 atoms, 6 bands, 589 irreducible k-points): 7 s on 4 vCPUs (AMD EPYC).", "Together these used 37 vCPU-minutes."]}}